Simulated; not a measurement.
{"formula": "Ta2Al", "space_group": "P4_2/mnm", "property": "phonon spectrum", "method": {"name": "harmonic phonons by finite displacements in r²SCAN", "program": "The DFT code for the forces and phonopy 4.13 for the interpolation, with our own scripts for the force constants and sums", "known_error": "In our tests on crystals that r²SCAN makes metals without moments, the entropy at 298 K was typically 2% from the measured one and at worst 13% too low (13 crystals), the highest optical frequency at Γ, without any longitudinal shift, typically 4% and at worst 14% (14), and the zone's boundary wasn't tested."}, "notes": ["The force constants are from frozen waves at 6 distinct wavevectors, on a superlattice that is at least 10 Å across.", "The electrons are smeared by 0.15 eV, which weakens any anomaly that comes from the Fermi surface.", "The sums over the modes are given whether or not the crystal survives to each temperature, and leave out anharmonicity, thermal expansion and the electrons' part.", "The k-points can move a metal's low modes far: in our tests a denser mesh raised one by half in one metal, and made a large imaginary one real in another.", "An instability that the Fermi surface causes between the calculated wavevectors could be missed, as could a weak one to a uniform strain.", "The Debye temperature is that of a Debye spectrum with the same mean frequency, and can lie far from the usual one, which rests on the sound waves.", "The dispersion's lines are in the reciprocal axes of the conventional cell, and run from Γ up to the wave that doubles the primitive cell. A point with * is interpolated, which is least sure for the lowest branches, and can make a real mode imaginary.", "The values leave out spin–orbit coupling."], "caution": "The crystal's structure or ground state is in some doubt; see the notes after the results.", "values": {"has_imaginary_modes": false, "highest_frequency_cm-1": 401, "optical_frequencies_at_gamma_cm-1": [73, 73, 81, 84, 84, 84, 85, 85, 85, 86, 87, 91, 91, 101, 106, 106, 108, 108, 108, 109, 109, 112, 113, 113, 115, 115, 117, 118, 120, 120, 120, 121, 123, 123, 125, 128, 133, 133, 138, 139, 139, 140, 140, 145, 145, 145, 153, 153, 156, 182, 186, 187, 189, 236, 236, 237, 240, 260, 260, 269, 269, 287, 287, 288, 292, 292, 293, 294, 294, 298, 299, 299, 299, 310, 310, 330, 332, 334, 337, 341, 341, 358, 362, 374, 374, 401, 401], "frequencies_at_zone_boundary_cm-1": {"X": [44, 44, 48, 48, 77, 77, 81, 81, 82, 82, 86, 86, 93, 93, 97, 97, 97, 97, 103, 103, 106, 106, 108, 108, 110, 110, 114, 114, 116, 116, 120, 120, 121, 121, 122, 122, 125, 125, 129, 129, 134, 134, 138, 138, 140, 140, 148, 148, 149, 149, 155, 155, 185, 185, 188, 188, 237, 237, 238, 238, 260, 260, 269, 269, 287, 287, 290, 290, 293, 293, 296, 296, 297, 297, 300, 300, 311, 311, 330, 330, 336, 336, 342, 342, 361, 361, 374, 374, 401, 401], "M": [58, 58, 61, 61, 68, 68, 69, 69, 84, 84, 84, 84, 96, 96, 102, 102, 103, 103, 104, 104, 105, 105, 106, 106, 112, 112, 115, 115, 116, 116, 116, 116, 120, 120, 120, 120, 124, 124, 128, 128, 134, 134, 136, 136, 139, 139, 147, 147, 147, 147, 160, 160, 183, 183, 190, 190, 238, 238, 238, 238, 259, 259, 269, 269, 287, 287, 290, 290, 293, 293, 296, 296, 299, 299, 299, 299, 311, 311, 330, 330, 336, 336, 341, 341, 361, 361, 374, 374, 400, 400], "Z": [77, 77, 79, 79, 96, 96, 100, 100, 105, 105, 105, 105, 110, 110, 111, 111, 114, 114, 115, 115, 116, 116, 116, 116, 118, 118, 119, 119, 121, 121, 130, 130, 132, 132, 133, 133, 135, 135, 136, 136, 137, 137, 139, 139, 140, 140, 145, 145, 171, 171, 177, 177, 178, 178, 178, 178, 184, 184, 188, 188, 260, 260, 275, 275, 288, 288, 291, 291, 291, 291, 295, 295, 296, 296, 298, 298, 312, 312, 337, 337, 337, 337, 345, 345, 358, 358, 376, 376, 396, 396], "R": [84, 84, 87, 87, 95, 95, 97, 97, 102, 102, 106, 106, 106, 106, 109, 109, 109, 109, 113, 113, 114, 114, 118, 118, 118, 118, 119, 119, 124, 124, 126, 126, 130, 130, 132, 132, 135, 135, 137, 137, 140, 140, 141, 141, 142, 142, 146, 146, 173, 173, 174, 174, 175, 175, 179, 179, 186, 186, 188, 188, 260, 260, 275, 275, 286, 286, 291, 291, 292, 292, 295, 295, 297, 297, 299, 299, 312, 312, 336, 336, 337, 337, 345, 345, 360, 360, 376, 376, 396, 396], "A": [91, 91, 92, 92, 93, 93, 98, 98, 100, 100, 102, 102, 105, 105, 109, 109, 113, 113, 116, 116, 116, 116, 117, 117, 117, 117, 118, 118, 118, 118, 123, 123, 129, 129, 133, 133, 136, 136, 136, 136, 139, 139, 139, 139, 146, 146, 150, 150, 170, 170, 172, 172, 175, 175, 182, 182, 185, 185, 190, 190, 259, 259, 276, 276, 286, 286, 291, 291, 291, 291, 296, 296, 297, 297, 299, 299, 312, 312, 336, 336, 337, 337, 346, 346, 360, 360, 376, 376, 396, 396]}, "dispersion_cm-1": {"(ζ, 0, 0)": {"ζ = 0": [0, 0, 0, 73, 73, 81, 84, 84, 84, 85, 85, 85, 86, 87, 91, 91, 101, 106, 106, 108, 108, 108, 109, 109, 112, 113, 113, 115, 115, 117, 118, 120, 120, 120, 121, 123, 123, 125, 127, 133, 133, 138, 139, 139, 140, 140, 145, 145, 145, 153, 153, 156, 182, 186, 187, 189, 236, 236, 237, 240, 260, 260, 269, 269, 287, 287, 288, 292, 292, 293, 294, 294, 298, 299, 299, 299, 310, 310, 330, 332, 334, 337, 341, 341, 358, 362, 374, 374, 401, 401], "ζ = 1/4*": [23, 24, 43, 63, 69, 74, 79, 82, 84, 85, 86, 86, 91, 92, 94, 97, 103, 103, 105, 105, 106, 107, 108, 110, 111, 113, 113, 113, 114, 118, 118, 120, 120, 121, 121, 122, 125, 126, 127, 129, 132, 137, 138, 139, 139, 143, 143, 146, 151, 151, 154, 154, 183, 187, 187, 188, 237, 237, 237, 239, 260, 260, 269, 269, 287, 287, 289, 291, 292, 294, 295, 295, 297, 298, 299, 300, 311, 311, 329, 331, 334, 337, 342, 342, 359, 362, 374, 374, 401, 401], "ζ = 1/2": [44, 44, 48, 48, 77, 77, 81, 81, 82, 82, 86, 86, 93, 93, 97, 97, 97, 97, 103, 103, 106, 106, 108, 108, 110, 110, 114, 114, 116, 116, 120, 120, 121, 121, 122, 122, 125, 125, 129, 129, 134, 134, 138, 138, 140, 140, 148, 148, 149, 149, 155, 155, 185, 185, 188, 188, 237, 237, 238, 238, 260, 260, 269, 269, 287, 287, 290, 290, 293, 293, 296, 296, 297, 297, 300, 300, 311, 311, 330, 330, 336, 336, 342, 342, 361, 361, 374, 374, 401, 401]}, "(ζ, ζ, 0)": {"ζ = 0": [0, 0, 0, 73, 73, 81, 84, 84, 84, 85, 85, 85, 86, 87, 91, 91, 101, 106, 106, 108, 108, 108, 109, 109, 112, 113, 113, 115, 115, 117, 118, 120, 120, 120, 121, 123, 123, 125, 127, 133, 133, 138, 139, 139, 140, 140, 145, 145, 145, 153, 153, 156, 182, 186, 187, 189, 236, 236, 237, 240, 260, 260, 269, 269, 287, 287, 288, 292, 292, 293, 294, 294, 298, 299, 299, 299, 310, 310, 330, 332, 334, 337, 341, 341, 358, 362, 374, 374, 401, 401], "ζ = 1/4*": [32, 36, 59, 64, 66, 72, 75, 76, 84, 84, 84, 87, 94, 94, 96, 98, 99, 102, 103, 105, 107, 108, 109, 111, 112, 113, 113, 114, 114, 116, 118, 119, 120, 121, 121, 122, 124, 126, 127, 128, 132, 134, 138, 138, 138, 141, 144, 147, 149, 152, 155, 157, 183, 185, 188, 189, 237, 237, 238, 239, 259, 260, 269, 269, 287, 287, 289, 290, 293, 294, 295, 296, 297, 299, 299, 300, 310, 311, 330, 331, 335, 337, 341, 342, 360, 362, 374, 374, 401, 401], "ζ = 1/2": [58, 58, 61, 61, 68, 68, 69, 69, 84, 84, 84, 84, 96, 96, 102, 102, 103, 103, 104, 104, 105, 105, 106, 106, 112, 112, 115, 115, 116, 116, 116, 116, 120, 120, 120, 120, 124, 124, 128, 128, 134, 134, 136, 136, 139, 139, 147, 147, 147, 147, 160, 160, 183, 183, 190, 190, 238, 238, 238, 238, 259, 259, 269, 269, 287, 287, 290, 290, 293, 293, 296, 296, 299, 299, 299, 299, 311, 311, 330, 330, 336, 336, 341, 341, 361, 361, 374, 374, 400, 400]}, "(0, 0, ζ)": {"ζ = 0": [0, 0, 0, 73, 73, 81, 84, 84, 84, 85, 85, 85, 86, 87, 91, 91, 101, 106, 106, 108, 108, 108, 109, 109, 112, 113, 113, 115, 115, 117, 118, 120, 120, 120, 121, 123, 123, 125, 127, 133, 133, 138, 139, 139, 140, 140, 145, 145, 145, 153, 153, 156, 182, 186, 187, 189, 236, 236, 237, 240, 260, 260, 269, 269, 287, 287, 288, 292, 292, 293, 294, 294, 298, 299, 299, 299, 310, 310, 330, 332, 334, 337, 341, 341, 358, 362, 374, 374, 401, 401], "ζ = 1/4*": [43, 43, 79, 85, 85, 92, 92, 93, 94, 94, 94, 96, 97, 97, 101, 105, 106, 108, 108, 109, 109, 110, 110, 114, 114, 118, 119, 120, 120, 121, 121, 125, 125, 125, 125, 127, 128, 128, 128, 133, 136, 139, 139, 139, 139, 141, 143, 147, 147, 153, 153, 156, 182, 186, 186, 188, 217, 218, 218, 223, 260, 260, 272, 272, 287, 287, 288, 292, 292, 294, 294, 296, 298, 298, 298, 298, 311, 311, 333, 335, 335, 337, 343, 343, 357, 361, 375, 375, 399, 399], "ζ = 1/2": [77, 77, 79, 79, 96, 96, 100, 100, 105, 105, 105, 105, 110, 110, 111, 111, 114, 114, 115, 115, 116, 116, 116, 116, 118, 118, 119, 119, 121, 121, 130, 130, 132, 132, 133, 133, 135, 135, 136, 136, 137, 137, 139, 139, 140, 140, 145, 145, 171, 171, 177, 177, 178, 178, 178, 178, 184, 184, 188, 188, 260, 260, 275, 275, 288, 288, 291, 291, 291, 291, 295, 295, 296, 296, 298, 298, 312, 312, 337, 337, 337, 337, 345, 345, 358, 358, 376, 376, 396, 396]}}, "density_of_states": {"bin_width_cm-1": 25, "percent_of_modes": [0, 1, 2, 10, 24, 16, 4, 6, 1, 2, 4, 14, 2, 7, 3, 3, 1]}, "mean_frequency_cm-1": 190, "mean_frequency_by_element_cm-1": {"Ta": 131, "Al": 309}, "debye_temperature_of_the_mean_frequency_K": 365, "widest_gap_cm-1": 20, "branch_groups": [{"branches": 60, "range_cm-1": [0, 240], "kinetic_energy_percent": {"Ta": 98}}, {"branches": 2, "range_cm-1": [259, 260], "kinetic_energy_percent": {"Al": 94}}, {"branches": 2, "range_cm-1": [269, 276], "kinetic_energy_percent": {"Al": 96}}, {"branches": 12, "range_cm-1": [285, 300], "kinetic_energy_percent": {"Al": 94}}, {"branches": 2, "range_cm-1": [310, 312], "kinetic_energy_percent": {"Al": 98}}, {"branches": 6, "range_cm-1": [329, 346], "kinetic_energy_percent": {"Al": 97}}, {"branches": 2, "range_cm-1": [357, 362], "kinetic_energy_percent": {"Al": 98}}, {"branches": 2, "range_cm-1": [374, 376], "kinetic_energy_percent": {"Al": 98}}, {"branches": 2, "range_cm-1": [396, 401], "kinetic_energy_percent": {"Al": 99}}], "zero_point_energy_meV_per_atom": 35.3, "vibrational_free_energy_meV_per_atom": {"50 K": 35, "100 K": 32, "200 K": 14, "298 K": -14, "600 K": -141, "1000 K": -368}, "vibrational_entropy_J_per_K_mol_atoms": {"50 K": 2.8, "100 K": 10.2, "200 K": 22.7, "298 K": 31.5, "600 K": 48.1, "1000 K": 60.7}, "isochoric_heat_capacity_J_per_K_mol_atoms": {"50 K": 6.7, "100 K": 14.5, "200 K": 20.9, "298 K": 22.9, "600 K": 24.4, "1000 K": 24.7}, "isochoric_specific_heat_at_298_K_J_per_g_K": 0.177, "mean_on_site_force_constant_N_per_m": {"Ta": 204, "Al": 157}, "rms_displacement_along_one_axis_at_298_K_Å": {"Ta": 0.058, "Al": 0.067}, "rms_displacement_along_one_axis_at_0_K_Å": {"Ta": 0.028, "Al": 0.047}, "rms_displacement_by_axis_at_298_K_Å": {"Ta": {"c": 0.058, "perpendicular to c": 0.059}, "Al": {"c": 0.072, "perpendicular to c": 0.064}}}, "structure": {"cell": {"a": 9.904, "c": 5.188}, "sites": [["Ta", "4f", 0.3979, 0.3979, 0], ["Ta", "8i", 0.1291, 0.4644, 0], ["Ta", "8j", 0.1814, 0.1814, 0.2518], ["Al", "2a", 0, 0, 0], ["Al", "8i", 0.0664, 0.7377, 0]], "relaxed_in": "r²SCAN", "starting_structure": "a calculated one from the Materials Project"}, "ground_state": {"method": "r²SCAN", "program": "dft", "energy_above_hull_meV_per_atom": 0, "magnetic_order": "none"}, "notes_on_the_results": {"notes": ["The zone's boundary is listed only where a wave doubles the cell. The softest mode there has 94% of its kinetic energy on Ta, and moves the atoms mostly along c.", "The remaining notes are on the crystal's structure and ground state.", "Learned potentials relaxed some other structures of this formula and put them higher, and DFT didn't calculate them, so one may still be lower."]}, "run_times": {"this_property": ["r²SCAN single point, 66 runs: from 22 s (30 atoms, 96 k-points) to 3.0 min (60 atoms, 48 k-points) on 16 vCPUs (AMD EPYC), summing to 1.8 h.", "phonopy, phonon spectrum and thermal properties from given force constants (30 atoms): 2 s on 4 vCPUs (AMD EPYC).", "phonopy, phonon density of states from given force constants (30 atoms): 2 s on 4 vCPUs (AMD EPYC).", "phonopy, phonon dispersion from given force constants (30 atoms): 2 s on 4 vCPUs (AMD EPYC).", "Together these used 28 vCPU-hours."]}}